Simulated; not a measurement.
{"formula": "BaIn2O4", "space_group": "P2_1/c", "property": "an insulator's gap by GW with its levels iterated, and r²SCAN's screening held", "method": {"name": "evGW₀, starting from the crystal as relaxed in r²SCAN", "program": "VASP 6.6.1; our DFT code", "as_run": ["evGW₀, by VASP on top of our DFT code's G₀W₀, on the structure that r²SCAN relaxed in our DFT code, without spin–orbit coupling or phonons. The levels in G are iterated, while the orbitals and the screening stay r²SCAN's."], "by_quantity": ["band gap, least direct gap: evGW₀"], "in_general": "The quasiparticle levels are put back into the Green's function until they reproduce themselves, while the orbitals and the screening stay r²SCAN's. That suits s and p semiconductors, and fails where r²SCAN's bands are poor. Spin–orbit coupling and phonons are left out. On nine simple solids it missed measured gaps, with phonons' effect removed, by 0.1 eV on average and 0.4 at worst. Our DFT code calculates the first step and VASP the further cycles. Our own scripts extrapolate the first step in plane waves and k-points, add the cycles' change, and interpolate onto denser bands."}, "notes": ["evGW₀, by VASP on top of our DFT code's G₀W₀, on the structure that r²SCAN relaxed in our DFT code, without spin–orbit coupling or phonons. The levels in G are iterated, while the orbitals and the screening stay r²SCAN's."], "structure": {"cell": {"a": 10.424, "b": 5.847, "c": 14.478, "beta": 110.06}, "sites": [["Ba", "4e", 0.0799, 0.2438, 0.4384], ["Ba", "4e", 0.2461, 0.7436, 0.3092], ["In", "4e", 0.0821, 0.2433, 0.1864], ["In", "4e", 0.2729, 0.7496, 0.5701], ["In", "4e", 0.3784, 0.2457, 0.6929], ["In", "4e", 0.4445, 0.2462, 0.4462], ["O", "4e", 0.0089, 0.0175, 0.2677], ["O", "4e", 0.0914, 0.6948, 0.4463], ["O", "4e", 0.1881, 0.0419, 0.6149], ["O", "4e", 0.2155, 0.5069, 0.6543], ["O", "4e", 0.2833, 0.2025, 0.8168], ["O", "4e", 0.367, 0.5755, 0.9803], ["O", "4e", 0.419, 0.0523, 0.065], ["O", "4e", 0.4614, 0.5958, 0.1917]], "relaxed_in": "r²SCAN", "starting_structure": "a calculated one from the Materials Project"}, "values": {"band_gap_by_evGW₀_in_eV": 3.26, "least_direct_gap_by_evGW₀_in_eV": 3.26}, "notes_on_the_results": {"notes": ["Band gap by evGW₀: 3.26 eV, direct, at Γ. Other k-points, in another valley or along a flat band, lie so near an edge in energy that whether the gap is direct is too close to tell. Taken at face value, the valence band is about as high at the zone-boundary point k = (0.5, 0, 0) as at Γ. Here k is in the reciprocal axes of the conventional cell.", "Between the two edge states r²SCAN gives a gap of 1.86 eV, one step of GW from it gives 3.09 and evGW₀ gives 3.26.", "One step keeps only the share Z of the correction, 0.77 at the top and 0.83 at the bottom, and iterating the levels restores part of the rest.", "Convergence: the first step is our DFT code's, extrapolated in its k-mesh and basis, with a remainder that is fitted to higher cutoffs in small cells. What the cycles add to it is VASP's, on 2 k-points with the screening cut off at 100 eV. The numerical error is about ±0.10 eV, its largest part from the first step's extrapolations.", "Spin–orbit coupling changes r²SCAN's gap by under 0.02 eV, which isn't included."], "on_the_method": {"caveats": ["The numerical error is about ±0.10 eV, its largest part from the first step's extrapolations."], "uncertainty_of_the_calculation": {"band gap": "0.1 eV"}}}, "run_times": {"this_calculation": ["Our DFT code, G₀W₀@r²SCAN quasiparticle energies with their ground state, 3 runs (56 atoms): from 72 s (4 k-points, 2,122 bands, 100 eV screening cutoff) to 95 s (2 k-points, 2,122 bands, 100 eV screening cutoff) on 16 vCPUs, summing to 4.0 min.", "Our DFT code, G₀W₀@r²SCAN quasiparticle energies with their ground state, 3 runs (56 atoms): from 1.7 min (9 k-points, 2,122 bands, 100 eV screening cutoff) to 9.7 min (2 k-points, 8,194 bands, 260 eV screening cutoff) on 60 vCPUs (AMD EPYC), summing to 17 min.", "Our DFT code, r²SCAN single point with band energies (56 atoms, 12 k-points, bands at 4 k-points): 11 s on 16 vCPUs (AMD EPYC).", "Our DFT code, r²SCAN+SOC single point with band energies (56 atoms, 12 k-points, with a search for the band edges over many further k-points): 1.9 min on 16 vCPUs (Intel Xeon)."]}}